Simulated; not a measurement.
{"formula": "AgNiO(AsO4)", "space_group": "P-1", "property": "electronic permittivity and Born charges", "method": {"name": "HSE06 perturbation theory, with the ions held, on the structure from r²SCAN+U (U = 2.4 eV on Ni), in its magnetic order", "program": "dft", "known_error": "In our tests of HSE06 on 15 magnetic insulators, beside four in which it gave no value or didn't finish, the electronic permittivity was typically 6% from the measured one, and no crystal's mean error was much over 10%, except in two compounds of Eu, whose values were 20 and 51% too high, but no tested crystal had a moment on a 4d or 5d metal."}, "notes": ["The indices and the reflectance, at normal incidence, hold well below the gap and above the vibrations, and the polarisability is by Clausius and Mossotti's relation. A single permittivity is a mean over directions, and the single index and the reflectance follow from the mean electronic permittivity. The principal indices are listed lowest first, and the birefringence is their spread.", "Tensors have x along a and y in the plane of a and b, and a Born tensor is that of the atom at its site's listed position, with a row for each direction of the field. An element's sites are numbered in the structure's order.", "The structure's stability wasn't tested in HSE06.", "The remaining notes are on the crystal's structure and ground state.", "r²SCAN+U can choose the wrong magnetic order, or give one to a crystal that really has none."], "caution": "Some of these results are doubtful; see the notes after them.", "structure": {"cell": {"a": 5.02, "b": 6.524, "c": 6.723, "alpha": 109.74, "beta": 99.63, "gamma": 105.07}, "sites": [["Ag", "2i", 0.107, 0.0437, 0.2701], ["Ni", "2i", 0.3383, 0.7519, 0.8725], ["As", "2i", 0.3264, 0.6044, 0.3062], ["O", "2i", 0.0612, 0.3733, 0.3008], ["O", "2i", 0.186, 0.7241, 0.1451], ["O", "2i", 0.2901, 0.0449, 0.9511], ["O", "2i", 0.3946, 0.459, 0.7708], ["O", "2i", 0.4433, 0.7982, 0.5741]], "relaxed_in": "r²SCAN+U (U = 2.4 eV on Ni)", "starting_structure": "a calculated one from the Open Quantum Materials Database"}, "values": {"electronic_permittivity": 6.71, "refractive_index": 2.59, "principal_refractive_indices": [1.938, 2.579, 3.116], "birefringence": 1.178, "reflectance_below_the_gap": 0.196, "electronic_polarisability_Å3_per_formula_unit": 15.0, "electronic_permittivity_tensor": [[8.38, -0.3, 2.29], [-0.3, 6.09, 1.18], [2.29, 1.18, 5.65]], "born_charges_e": [{"site": "Ag", "mean": 2.49, "tensor": [[3.54, -0.13, 0.1], [-0.64, 2.38, 0.35], [1.08, 0.36, 1.55]]}, {"site": "Ni", "mean": 1.97, "tensor": [[2.05, 0.57, -1.13], [0.25, 1.77, 0.23], [-0.47, 0.26, 2.08]]}, {"site": "As", "mean": 4.8, "tensor": [[3.99, 0.61, 2.27], [-0.91, 5.35, -0.34], [-0.09, 1.2, 5.06]]}, {"site": "O1", "mean": -2.28, "tensor": [[-2.52, -1.82, -0.87], [-1.13, -2.81, -0.42], [-1.04, -1.25, -1.52]]}, {"site": "O2", "mean": -2.13, "tensor": [[-1.9, 1.22, -0.01], [0.87, -2.95, 0.96], [-0.1, 0.47, -1.54]]}, {"site": "O3", "mean": -0.63, "tensor": [[-1.35, -0.26, 0.9], [0.08, -0.12, 0.37], [-0.11, 0.26, -0.43]]}, {"site": "O4", "mean": -1.96, "tensor": [[-1.9, 0.42, 0.24], [1.56, -2.32, -0.63], [1.15, -0.83, -1.66]]}, {"site": "O5", "mean": -2.25, "tensor": [[-1.91, -0.61, -1.49], [-0.09, -1.29, -0.52], [-0.42, -0.47, -3.55]]}]}, "ground_state": {"method": "r²SCAN+U", "program": "dft", "energy_above_hull_meV_per_atom": 120, "magnetic_order": "antiferromagnetic"}, "notes_on_the_results": {"notes": ["Where the gap without exact exchange is narrow or closed, as it is here, HSE06's electronic permittivity can be far off.", "The remaining notes are on the crystal's structure and ground state.", "The crystal has moments on Ag, which has no U, and in our tests on such compounds the gap in r²SCAN+U was typically a third of HSE06's."]}, "run_times": {"this_property": ["HSE06 single point (32 atoms, 24 k-points, spin-polarised): 35 min on 16 vCPUs (Intel Xeon).", "HSE06 DFPT permittivity and Born charges with their ground state (32 atoms, 24 k-points, further k-points of its own for the field's response, spin-polarised): 67 min on 32 vCPUs (Intel Xeon).", "Together these used 45 vCPU-hours."]}}